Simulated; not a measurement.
{"formula": "Ba2Pd3Ag", "space_group": "R-3m", "property": "orbital make-up of the electronic states", "method": {"name": "r²SCAN, with Löwdin's projections of the states", "program": "our DFT code", "known_error": "In our tests on 61 crystals, our DFT code and VASP agreed within 0.05 eV on a centre and 1 point on a share nine times in ten, but another choice of orbitals often changes a share by 10 to 60% of itself, and typically moves a centre by 0.1 eV, or by 0.3 for an early metal's d and 0.7 for a metal's p."}, "notes": ["Our DFT code projects the states on free atoms' orbitals, made orthogonal by Löwdin's method, and our own script averages over energy, so counts and shares are approximate.", "A shell's centre is the mean energy of the middle 80% of its filled states, over all its element's atoms, and its marks are the means around their 10% and 90% points. Its count includes its share of the bonds, so a formally empty shell has one too.", "Energies are from the Fermi level, and states are counted down to −12 eV, or −17 for Ba 5p. A shell may have gaps between its marks, so its centre is a mean and needn't be a level. Weight in a distant band can pull a mark far out, and the centre too.", "Densities of states are of both spins, and are converged to about 5%, except beside narrow peaks and in dips. Those at the Fermi level are averaged over about 0.1 eV, so beside a steep edge they take in its tail.", "The empty d shell of Ba is projected on for the shares, and not for the counts.", "The d shell of Ba is wide enough to take in part of the neighbours' states, so its weight at the Fermi level can be too high.", "These states are calculated without spin–orbit coupling, which would split Ba 5p."], "caution": "Some of these results are doubtful; see the notes after them.", "values": {"filled_shells": {"Ba 5p": {"electrons_per_atom": 6.0, "centre_eV": -14.13, "lower_mark_eV": -14.8, "upper_mark_eV": -13.2}, "Pd 4d": {"electrons_per_atom": 9.6, "centre_eV": -2.71, "lower_mark_eV": -3.9, "upper_mark_eV": -1.7}, "Ag 4d": {"electrons_per_atom": 9.8, "centre_eV": -5.18, "lower_mark_eV": -5.6, "upper_mark_eV": -3.7}}, "states_at_the_fermi_level_per_eV_per_atom": 0.57, "mean_states_per_eV_per_atom_in_ranges_from_the_fermi_level": {"−1.5 to 0 eV": 0.32, "−0.3 to 0 eV": 0.55, "0 to 0.3 eV": 0.42, "0 to 1.5 eV": 0.6}, "shares_at_the_fermi_level_percent": {"Ba 5d": 37, "Pd 4d": 17, "Ag 4d": 2, "the rest": 44}, "states_at_the_fermi_level_per_eV_per_atom_of_its_element": {"Ba 5d": 0.64, "Pd 4d": 0.2, "Ag 4d": 0.059}}, "structure": {"cell": {"a": 5.832, "c": 13.685}, "sites": [["Ba", "6c", 0, 0, 0.3743], ["Pd", "9d", 0.5, 0, 0.5], ["Ag", "3a", 0, 0, 0]], "relaxed_in": "r²SCAN", "starting_structure": "a calculated one from the Alexandria database"}, "ground_state": {"method": "r²SCAN", "program": "our DFT code", "energy_above_hull_meV_per_atom": 39, "magnetic_order": "none"}, "notes_on_the_results": {"notes": ["Within 1.5 eV of the Fermi level the density of states, per eV and atom and averaged over about 0.1 eV, is highest (1.07) at the upper end of that range. Within 1.5 eV of the Fermi level it is lowest (0.051) at −0.55 eV.", "The rest of the states lies in shells that aren't named, such as most elements' outer s, or in no orbital, as between the atoms. At the Fermi level it is so large that the named shells are a poor description. Most metals' empty p shells aren't projected on, so their neighbours' counts and shares take in part of that weight."]}, "run_times": {"this_property": ["Our DFT code, r²SCAN single point with density of states, 2 runs (6 atoms, 8×8×8 k-mesh, 14×14×14 k-mesh for the density of states): 16 s each on 16 vCPUs (AMD EPYC).", "Of these, the runs added for the analysis of the shells (methods run: r²SCAN) used 4.3 vCPU-minutes.", "Of these, the runs added for the analysis of the Fermi level (methods run: r²SCAN) used 4.3 vCPU-minutes.", "A calculation may also rest on runs that weren't added for it."]}}